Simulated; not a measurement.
{"formula": "CuAg2", "space_group": "I4/mmm", "property": "orbital make-up of the electronic states", "method": {"name": "r²SCAN, with Löwdin's projections of the states", "program": "our DFT code", "known_error": "In our tests on 61 crystals, our DFT code and VASP agreed within 0.05 eV on a centre and 1 point on a share nine times in ten, but another choice of orbitals often changes a share by 10 to 60% of itself, and typically moves a centre by 0.1 eV, or by 0.3 for an early metal's d and 0.7 for a metal's p."}, "notes": ["Our DFT code projects the states on free atoms' orbitals, made orthogonal by Löwdin's method, and our own script averages over energy, so counts and shares are approximate.", "A shell's centre is the mean energy of the middle 80% of its filled states, over all its element's atoms, and its marks are the means around their 10% and 90% points. Its count includes its share of the bonds, so a formally empty shell has one too.", "Energies are from the Fermi level, and states are counted down to −12 eV. A shell may have gaps between its marks, so its centre is a mean and needn't be a level. Weight in a distant band can pull a mark far out, and the centre too.", "Densities of states are of both spins, and are converged to about 5%, except beside narrow peaks and in dips. Those at the Fermi level are averaged over about 0.1 eV, so beside a steep edge they take in its tail."], "caution": "Some of these results are doubtful; see the notes after them.", "values": {"filled_shells": {"Cu 3d": {"electrons_per_atom": 9.8, "centre_eV": -2.86, "lower_mark_eV": -4.4, "upper_mark_eV": -1.8}, "Ag 4d": {"electrons_per_atom": 9.9, "centre_eV": -4.82, "lower_mark_eV": -6.2, "upper_mark_eV": -3.4}}, "states_at_the_fermi_level_per_eV_per_atom": 0.27, "mean_states_per_eV_per_atom_in_ranges_from_the_fermi_level": {"−1.5 to 0 eV": 0.27, "−0.3 to 0 eV": 0.27, "0 to 0.3 eV": 0.27, "0 to 1.5 eV": 0.26}, "shares_at_the_fermi_level_percent": {"Cu 3d": 11, "Ag 4d": 10, "the rest": 79}, "states_at_the_fermi_level_per_eV_per_atom_of_its_element": {"Cu 3d": 0.088, "Ag 4d": 0.041}}, "structure": {"cell": {"a": 2.887, "c": 33.161}, "sites": [["Cu", "2a", 0, 0, 0], ["Cu", "4e", 0, 0, 0.4586], ["Ag", "4e", 0, 0, 0.0941], ["Ag", "4e", 0, 0, 0.2189], ["Ag", "4e", 0, 0, 0.3434]], "relaxed_in": "r²SCAN", "starting_structure": "a calculated one from the Open Quantum Materials Database"}, "ground_state": {"method": "r²SCAN", "program": "our DFT code", "energy_above_hull_meV_per_atom": 40, "magnetic_order": "none"}, "notes_on_the_results": {"notes": ["Within 1.5 eV of the Fermi level the density of states, per eV and atom and averaged over about 0.1 eV, is highest (0.36) at the lower end of that range. Within 1.5 eV of the Fermi level it is lowest (0.24) at the upper end of that range.", "The rest of the states lies in shells that aren't named, such as most elements' outer s, or in no orbital, as between the atoms. At the Fermi level it is so large that the named shells are a poor description. Most metals' empty p shells aren't projected on, so their neighbours' counts and shares take in part of that weight."]}, "run_times": {"this_property": ["Our DFT code, r²SCAN single point with density of states (9 atoms, 12×12×12 k-mesh, 23×23×23 k-mesh for the density of states): 67 s on 16 vCPUs (AMD EPYC)."]}}